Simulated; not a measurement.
{"formula": "LaCoCuGe2", "space_group": "I-4m2", "property": "relaxed structure and formation energy", "method": {"name": "r²SCAN", "program": "dft", "known_error": "On magnetic metals in our tests, it missed measured formation enthalpies by 0.08 eV per atom and volumes by 2% on average. Its competing phases and elements may have used any of our builds. Put on one zero, their energies agreed within 0.13 meV per atom in nine of ten, but about one magnetic run in fifty ended in another state."}, "notes": ["A learned potential took the relaxation's first steps, and DFT finished it. No distortion of lower symmetry was looked for, except any that an order of spins or orbitals brings, so the crystal may be unstable against one.", "The hull is built from a list of measured and predicted phases of these elements, in the same method. Most of those were relaxed by a learned potential and then loosely by DFT, which in a few left the potential's cell as it was.", "In our tests the cohesive energies of 22 transition metals missed by 0.4 eV per atom on average, and a compound carries its elements' errors in proportion.", "The states at the Fermi level are averaged over about 0.1 eV.", "The formation energy is relative to double hcp La, ferromagnetic fcc Co (lower in r²SCAN than its usual form), fcc Cu and diamond Ge.", "Our list of phases has no other structure of this formula, so none was compared.", "r²SCAN puts the magnetic metals Cr, Fe and Co too low in energy beside many of their compounds, so one that has been made can seem unstable, most of all where that element is among its competing phases. In our tests, the formation energies of CoSb, Co₂P, Zr₂Co, HfCo₂, FeGe, FeSi and Cr₃Si lay about 0.1 to 0.2 eV per atom above measured ones, but those of Pt's alloys with Cr or Fe (CrPt₃, FePt, FePt₃ and Fe₃Pt) lay about as far below.", "r²SCAN can give a metal moments that are too large, or that the real one lacks, and can choose the wrong order."], "caution": "Some of these results are doubtful; see the notes after them.", "values": {"formation_energy_eV_per_atom": -0.549, "energy_above_hull_meV_per_atom": 20, "cohesive_energy_eV_per_atom": 4.61, "band_gap_eV": 0.0, "states_at_fermi_level_per_eV_per_atom": 0.33, "unenhanced_sommerfeld_coefficient_mJ_per_K2_per_mol_of_atoms": 0.77, "density_g_per_cm3": 7.54, "volume_Å3_per_atom": 17.92, "magnetic_order": "ferromagnetic", "kind_of_order_is_decided_in_this_method": false, "net_moment_μB_per_formula_unit": 1.76, "dimensions_of_bonding": 3, "is_polar": false, "nearest_neighbours_Å": {"Co–Ge": 2.44, "Cu–Ge": 2.44, "La–Ge": 3.24}, "neighbours": {"La": "8 Ge at 3.24 Å, 4 Co at 3.30 Å and 4 Cu at 3.30 Å [2 more Ge at 3.80 Å]", "Co": "4 Ge at 2.44 Å, 4 Cu at 2.96 Å and 4 La at 3.30 Å", "Cu": "4 Ge at 2.44 Å, 4 Co at 2.96 Å and 4 La at 3.30 Å", "Ge": "2 Co at 2.44 Å, 2 Cu at 2.44 Å, 1 Ge at 2.61 Å and 4 La at 3.24 Å [1 more La at 3.80 Å]"}, "lowest_mixture_of_other_formulas": [{"formula": "LaCo2Ge2", "space_group": "I4/mmm", "share_of_atoms": 0.5, "formation_energy_eV_per_atom": -0.537, "structure_is_from": "the Materials Project"}, {"formula": "LaCu2Ge2", "space_group": "I4/mmm", "share_of_atoms": 0.5, "formation_energy_eV_per_atom": -0.601, "structure_is_from": "the Materials Project"}], "energy_above_that_mixture_meV_per_atom": 20}, "structure": {"cell": {"a": 4.187, "c": 10.221}, "sites": [["La", "2a", 0, 0, 0], ["Co", "2c", 0, 0.5, 0.25], ["Cu", "2d", 0, 0.5, 0.75], ["Ge", "4e", 0, 0, 0.3722]], "relaxed_in": "r²SCAN", "before_relaxation": {"source": "a calculated one from the Alexandria database", "space_group": "I-4m2", "cell": {"a": 4.202, "c": 10.167}, "sites": [["La", "2a", 0, 0, 0], ["Co", "2c", 0, 0.5, 0.25], ["Cu", "2d", 0, 0.5, 0.75], ["Ge", "4e", 0, 0, 0.3692]]}}, "notes_on_the_results": {"notes": ["The magnetic order is undecided, since the lowest states are too close to rank with confidence."]}, "run_times": {"relaxation_and_ground_state": ["The learned potential PET-OMat, first guess at the structure, which DFT may not use (5 atoms): 7 s on 4 vCPUs (Intel Xeon).", "r²SCAN single point, 10 runs: from 7 s (5 atoms, 400 k-points, light settings) to 44 s (10 atoms, 216 k-points, spin-polarised, light settings) on 4 vCPUs (AMD EPYC), summing to 3.6 min.", "r²SCAN single point, 4 runs (spin-polarised): from 19 s (20 atoms, 98 k-points, light settings) to 63 s (20 atoms, 288 k-points) on 16 vCPUs (AMD EPYC), summing to 2.1 min.", "r²SCAN relaxation, 2 runs (spin-polarised): 11 s (5 atoms, 512 k-points, 5 steps) and 31 s (10 atoms, 576 k-points, 3 steps) on 16 vCPUs (AMD EPYC).", "r²SCAN single point with band energies (5 atoms, 1,152 k-points, bands at 210 k-points, spin-polarised): 20 s on 16 vCPUs (AMD EPYC).", "Together these used 66 vCPU-minutes."]}}